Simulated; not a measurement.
{"formula": "InAlCrF6", "space_group": "C2", "property": "band gap and magnetic moments under pressure", "method": {"name": "r²SCAN+U (U = 1 eV on Cr), from cells of slightly less and more volume with the shape and atoms relaxed, at 0 K", "program": "dft", "known_error": "In our tests of r²SCAN on nine mostly stiff crystals without moments, the gap's dE/d ln V was on average 1.0 eV from the measured one and its dE/dP 7 meV per GPa, though a soft crystal's error per GPa can be many times that, and those tests say nothing of a magnet's slopes."}, "notes": ["The remaining notes are on the crystal's structure and ground state.", "In our tests on five chlorides and bromides, the gap in r²SCAN with a U was up to 1.5 eV too narrow. We have tested no fluoride, whose gap may be several eV too narrow.", "r²SCAN+U can choose the wrong magnetic order, or give one to a crystal that really has none."], "caution": "Some of these results are doubtful; see the notes after them.", "structure": {"cell": {"a": 5.537, "b": 8.86, "c": 5.88, "beta": 91.19}, "sites": [["In", "2a", 0, 0, 0], ["Al", "2b", 0, 0.3226, 0.5], ["Cr", "2b", 0, 0.6607, 0.5], ["F", "4c", 0.1165, 0.4801, 0.6758], ["F", "4c", 0.1304, 0.189, 0.6928], ["F", "4c", 0.2144, 0.816, 0.6516]], "relaxed_in": "r²SCAN+U (U = 1 eV on Cr)", "starting_structure": "a calculated one from the Alexandria database"}, "values": {"gap_slope_with_pressure_meV_per_GPa": -11.1, "gap_slope_with_log_volume_eV": 0.35, "least_direct_gap_slope_with_log_volume_eV": 0.43, "log_moment_slope_with_log_volume": 0.01, "hydrostatic_bulk_modulus_GPa": 31.8}, "ground_state": {"method": "r²SCAN+U", "program": "dft", "energy_above_hull_meV_per_atom": 105, "band_gap_eV": 2.2, "magnetic_order": "ferromagnetic", "kind_of_order_is_decided_in_this_method": false}, "notes_on_the_results": {"notes": ["With 2% less and more volume (steps of 0.02 in ln V), and the shape and atoms relaxed, in the same magnetic order, the pressure changes by +0.68 and −0.59 GPa, which is a bulk modulus of 31.8 GPa. Each 1% of volume changes a by 0.14%, b by 0.16% and c by 0.70%, and the angles too.", "The r²SCAN+U gap changes by −8 meV when squeezed and by +6 meV when stretched, so dE/d ln V is 0.35 eV and dE/dP is −11.1 meV per GPa.", "The least direct gap changes by −8 meV when squeezed and by +9 meV when stretched, so its dE/d ln V is 0.43 eV and its dE/dP is −13.4 meV per GPa.", "The integral of the spin density's size, which is 0.45 μB per atom, changes by −0.02% when squeezed and by +0.02% when stretched, so d ln m/d ln V is 0.01. The net moment doesn't change.", "A slope of under 1 eV in the volume is within the method's error, so even its sign is unsure.", "The remaining notes are on the crystal's structure and ground state.", "The magnetic order is undecided, since the lowest states are too close to rank with confidence.", "The gap depends on the order: in r²SCAN+U and on the same k-points, another state, with opposed spins and no net moment, has a gap that is 0.07 eV wider."]}, "run_times": {"this_property": ["r²SCAN+U relaxation in a fixed cell, 9 runs (9 atoms, 288 k-points, spin-polarised): from 18 s (1 step) to 42 s (6 steps) on 16 vCPUs (AMD EPYC), summing to 4.3 min.", "r²SCAN+U single point with band energies, 3 runs (9 atoms, 288 k-points, spin-polarised): from 13 s (bands at 45 k-points) to 14 s (bands at 44 k-points) on 16 vCPUs (AMD EPYC), summing to 40 s.", "Together these used 79 vCPU-minutes."]}}